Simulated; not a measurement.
{"formula": "LiTlVI6", "space_group": "C2", "property": "band gap", "method": {"name": "HSE06, without phonons or spin–orbit coupling", "program": "dft", "known_error": "In our tests HSE06 left no gap in two magnets that are measured to have one of about 1 eV or more."}, "notes": ["The calculation keeps the crystal's symmetry, so it could miss a gap that needs orbitals or charges to order, or atoms to pair.", "The remaining notes are on the crystal's structure and ground state.", "r²SCAN+U+rVV10 can choose the wrong magnetic order, or give one to a crystal that really has none.", "With a U, an order of the d orbitals can distort a crystal far more than it really does."], "caution": "The crystal's structure or ground state is in some doubt; see the notes after the results.", "values": {"band_gap_eV": 0.0, "sizes_of_the_largest_moments_within_atomic_spheres_μB": {"V": 1.97}}, "structure": {"cell": {"a": 7.247, "b": 12.824, "c": 6.818, "beta": 91.04}, "sites": [["Li", "2a", 0, 0, 0], ["Tl", "2b", 0, 0.3335, 0.5], ["V", "2a", 0, 0.6643, 0], ["I", "4c", 0.1364, 0.8274, 0.2322], ["I", "4c", 0.1753, 0.5179, 0.2374], ["I", "4c", 0.1909, 0.1556, 0.2312]], "relaxed_in": "r²SCAN+U+rVV10 (U = 1 eV on V)", "starting_structure": "a calculated one from the Alexandria database"}, "ground_state": {"method": "r²SCAN+U+rVV10", "program": "dft", "energy_above_hull_meV_per_atom": 95, "band_gap_eV": 0.0, "band_gap_with_spin_orbit_eV": 0.0, "magnetic_order": "antiferromagnetic", "kind_of_order_is_decided_in_this_method": false}, "notes_on_the_results": {"notes": ["The remaining notes are on the crystal's structure and ground state.", "The crystal's relaxation began in space group P312 with 9 atoms in the primitive cell, and didn't keep that symmetry.", "The magnetic order is undecided, since the lowest states are too close to rank with confidence.", "The crystal comes out as a metal with its U, which suits insulators: a U favours moments, and an order of charges or orbitals that would open a gap can be missed."]}, "run_times": {"this_property": ["HSE06 single point with band energies, 2 runs (18 atoms, 30 k-points, bands at 11 k-points, spin-polarised): 4.4 to 4.8 min each on 32 vCPUs (Intel Xeon).", "PBEsol+U single point, 2 runs (18 atoms, 6 k-points, spin-polarised): 20 to 21 s each on 4 vCPUs (Intel Xeon).", "PBEsol+U search for the lowest filling of the orbitals (18 atoms, 6 k-points, spin-polarised, light settings): 7.7 min on 4 vCPUs (Intel Xeon).", "Together these used 5.4 vCPU-hours."]}}